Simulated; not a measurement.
{"material": "amorphous Hf₇₇Nb₂₃ oxide", "nominal_atomic_percent": {"Hf": 24.72, "Nb": 7.38, "O": 67.9}, "how_its_cells_were_made": "The learned potential PET-MAD-S 1.6 cooled 6 melts of about 102 atoms (starting temperature 4100 to 4400 K) at 89 to 98 K/ps, with its pressure corrected to DFT's, to 45% of their starting temperature, and then to 300 K in a few ps. VASP, in r²SCAN+rVV10 without spin, then relaxed each glass's atoms and volume at 0 K. Springs kept the hot anions from pairing. So fast a quench leaves more disorder than a real glass has, and the composition may really crystallise or unmix.", "cells": 6, "density": {"method": "The volume that VASP's r²SCAN+rVV10 gave after the learned potential's quench.", "known_error": "It was 4% from the measured density (root mean square) in 45 oxide glasses and dense films.", "g_per_cm3": 8.18}, "thermal_conductivity": {"method": "Calculated by the harmonic theory of Allen and Feldman, in r²SCAN+rVV10 without spin, by our plane-wave PAW DFT code. That relaxed each cell's atoms again at its volume, to 0.003 eV/Å, and found its force constants by perturbation theory, at 500 eV and Γ. They were interpolated to 4×4×4 wavevectors, with the long-ranged forces of the Born charges. A mode's diffusivity sums its couplings to the others by the heat flux, and we gave that sum's delta function a Gaussian's standard deviation of 1.1 to 1.2 meV, which is four spacings of the lower half of the modes. The modes have Bose–Einstein statistics, and the structure is frozen at every temperature. Anharmonicity, the long free paths of sound waves, any electrons' heat and a film's interfaces are left out.", "known_error": "It usually reads low, and it failed its check on films. For about 55 bulk oxide glasses at room temperature, it gave a median 0.8 of the measured value, and 0.65 to 1.1 for eight in ten. About a quarter of those were measured as diffusivities, which we multiplied by our own heat capacities. For 19 oxide and nitride films the median was 0.8 too, but that range was 0.5 to 1.6, and it predicted the changes between one laboratory's films no better than assuming none. In–Zn and In–Ga–Zn oxides read 0.45 to 0.75, and no oxide of Hf or Zr could be checked. Other temperatures are nearly unchecked, and the cold values can be much lower still, as Si₃N₄'s was at 100 K.", "numerical_tests": "In tests on three to fourteen oxide cells each, other k-points, a higher cutoff or HSE06 moved the value at 300 K by under 2%. Twice the atoms moved Al₂O₃'s by 2%, and SiO₂'s by −1 ± 8%. VASP's force constants, with our own sum, agreed within 3% in two cells.", "cautions": ["Some of these results are doubtful; see the notes after them."], "at_300_k_w_per_m_k": 0.816, "its_standard_error_over_the_cells": 0.02, "by_cell_at_300_k_w_per_m_k": {"1": 0.756, "2": 0.814, "3": 0.848, "4": 0.791, "5": 0.837, "6": 0.85}, "thermal_diffusivity_at_300_k_mm2_per_s": 0.328, "by_temperature_w_per_m_k": {"100 K": 0.393, "150 K": 0.545, "200 K": 0.663, "250 K": 0.752, "300 K": 0.816, "400 K": 0.899, "500 K": 0.946, "600 K": 0.974}, "notes_on_the_results": {"cautions": ["In cell 3, some interpolated modes away from Γ are imaginary, and are left out."]}}, "minimum_thermal_conductivity": {"method": "Cahill and Pohl's formula, for comparison, with the speeds of sound from Voigt's averages of VASP's r²SCAN+rVV10 elastic constants. For those a learned potential proposed how the ions follow a strain.", "known_error": "For about 75 oxides and nitrides, the value at 300 K was a median 1.0 times the measured one, and 0.7 to 1.6 for eight in ten. Such cells' Young's moduli average about a fifth under the measured ones, so the speeds are probably a tenth low.", "longitudinal_and_transverse_speeds_km_per_s": [4.69, 2.46], "at_300_k_w_per_m_k": 0.9, "at_high_temperature_w_per_m_k": 0.99}, "thermodynamics": {"method": "Our harmonic sums over the same r²SCAN+rVV10 modes of our DFT code, at constant volume.", "known_error": "They weren't checked against measurements. They leave out anharmonicity, expansion, the glass transition and the configurational entropy.", "heat_capacity_j_per_g_k": {"100 K": 0.127, "150 K": 0.19, "200 K": 0.239, "250 K": 0.276, "300 K": 0.304, "400 K": 0.339, "500 K": 0.359, "600 K": 0.372}, "vibrational_entropy_at_300_k_j_per_k_and_mole_of_atoms": 20.0, "zero_point_energy_mev_per_atom": 68.9}, "vibrations": {"method": "Our sums over the same harmonic r²SCAN+rVV10 modes and Allen–Feldman diffusivities of our DFT code, with the cells pooled. A participation ratio is 1 where all atoms share a mode's energy equally.", "known_error": "They weren't checked against measurements. In four cells of various glasses, VASP's wavenumbers agreed within about 5 cm⁻¹ (root mean square). So small a cell describes the lowest band poorly, and overstates a localised mode's participation ratio.", "columns": ["per cent of the modes", "their mean diffusivity in mm²/s", "per cent of the conductivity at 300 K", "their mean participation ratio at Γ", "per cent of the infrared intensity at Γ, by the Born charges of every cell"], "by_wavenumber_per_cm": {"0 to 50": [1.9, 0.763, 6.0, 0.19, 0.1], "50 to 100": [7.9, 0.464, 14.7, 0.24, 0.8], "100 to 150": [9.8, 0.375, 14.4, 0.28, 1.6], "150 to 200": [8.8, 0.311, 10.5, 0.33, 3.4], "200 to 250": [8.2, 0.258, 7.8, 0.36, 5.5], "250 to 300": [7.3, 0.261, 6.6, 0.36, 9.7], "300 to 350": [7.1, 0.287, 6.7, 0.36, 13.7], "350 to 400": [6.7, 0.299, 6.3, 0.35, 12.1], "400 to 450": [6.9, 0.306, 6.1, 0.34, 10.0], "450 to 500": [6.8, 0.291, 5.3, 0.32, 9.9], "500 to 550": [6.1, 0.271, 4.1, 0.28, 7.6], "550 to 600": [5.2, 0.285, 3.3, 0.26, 6.5], "600 to 650": [4.3, 0.312, 2.7, 0.26, 5.8], "650 to 700": [3.4, 0.334, 2.0, 0.27, 4.4], "700 to 750": [3.0, 0.337, 1.6, 0.27, 2.5], "750 to 800": [3.0, 0.265, 1.1, 0.2, 2.5], "800 to 850": [2.1, 0.209, 0.6, 0.14, 2.2], "850 to 900": [1.4, 0.143, 0.2, 0.07, 1.2], "900 to 950": [0.3, 0.049, 0.0, 0.03, 0.4], "950 to 1000": [0.1, 0.012, 0.0, 0.04, 0.1]}}, "dielectric_response": {"method": "Perturbation theory in r²SCAN+rVV10 by our DFT code, on a shifted 2×2×2 mesh, with the ions' part from the harmonic modes at Γ. One soft mode can dominate that part in a cell, so these are medians over every cell.", "known_error": "These weren't themselves checked against measurements. In 356 oxide cells both constants were a median 2% above those of a method in VASP, whose static constant erred by about 25% against measured oxides. That one was 1.6 to 1.8 times too high for five of nine films with much La or Zr, and only 0.4 to 0.6 of the four highest measured constants, those of Nb₂O₅, SrTa₂O₆, LaLuO₃ and a bismuth borate.", "electronic_dielectric_constant": 4.53, "static_dielectric_constant": 20.7, "mean_born_charges_e": {"Hf": 5.14, "Nb": 5.72, "O": -2.48}}, "run_times": ["r²SCAN+rVV10 relaxation, perturbation theory with a field and Allen–Feldman sums in our DFT code, 6 runs (96 to 103 atoms): 680 to 824 s each on 16 vCPUs (AMD EPYC)."]}